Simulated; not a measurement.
{"formula": "KGaBr4", "space_group": "R3c", "property": "surface energy and band edges", "of": {"face": "(4 1 -5 0)", "terminations": ["half a plane of Br, with Br at 0.90 Å, 2 Br at 1.01 Å, Br (out of GaBr) at 1.30 Å, KBr (out of K2Br) at 1.55 Å, Ga at 1.73 Å, KBr (out of KGaBr) at 2.10 Å, Ga (out of GaBr2) at 2.34 Å, Br (out of KBr2) at 2.55 Å, K at 2.92 Å, Ga at 3.07 Å, 2 Br at 3.22 Å, KGaBr2 at 3.36 Å, Br at 3.57 Å and 2 Br at 4.10 Å beneath it as cut", "Br, with Br at 1.05 Å, KBr (out of KBr2) at 1.42 Å, 2 Br (out of GaBr2) at 1.61 Å, Ga (out of KGaBr) at 1.72 Å, K (out of K2Br) at 2.35 Å, Ga (out of GaBr) at 2.59 Å, Br at 2.71 Å, Br at 3.22 Å, Br at 3.51 Å, Br at 3.67 Å, Br at 3.78 Å, half a plane of Br at 3.88 Å and Br at 4.10 Å beneath it as cut"]}, "method": {"name": "r²SCAN+rVV10 on a slab", "program": "dft"}, "notes": ["The cut isn't flat, but goes round some atoms.", "The cut breaks 6.9 K–Br (3.39 to 3.73 Å) bonds per nm², for the two new faces together.", "The slab's two sides differ, so its energy and stress are their means, and any pair of numbers is in the order of the terminations.", "The slab is bare and stoichiometric. A learned potential (PET-OMat) chose its cut and starting positions, from which r²SCAN+rVV10 relaxed it, with its middle held.", "The remaining notes are on the crystal's structure and ground state.", "The gap of a halide in r²SCAN+rVV10 is typically 25 to 35% too narrow, by our tests."], "caution": "Some of these results are doubtful; see the notes after them.", "structure": {"cell": {"a": 21.705, "c": 8.762}, "sites": [["K", "18b", 0.0077, 0.2116, 0], ["Ga", "18b", 0.0114, 0.2015, 0.517], ["Br", "18b", 0.0352, 0.12, 0.3968], ["Br", "18b", 0.0485, 0.4905, 0.3282], ["Br", "18b", 0.0662, 0.3884, 1.0015], ["Br", "18b", 0.1933, 0.4414, 0.3487]], "relaxed_in": "r²SCAN+rVV10", "starting_structure": "a calculated one from the Materials Project", "slab": {"atoms": 180, "thickness_A": 20.5, "surface_cell": {"a": 8.76, "b": 33.28, "gamma": 85.0}}}, "values": {"mean_surface_energy_J_per_m2": null, "ionisation_energy_eV": null, "electron_affinity_eV": null}, "ground_state": {"method": "r²SCAN+rVV10", "program": "dft", "energy_above_hull_meV_per_atom": 0, "magnetic_order": "none"}, "notes_on_the_results": {"notes": ["More than 3.5 Å below the face, neighbouring atoms move 0.8 Å against each other as the slab relaxes, so it may no longer be a piece of this crystal. So its figures are unreliable, and none is given as a value."], "on_the_method": {"known_error": "None applies, since it gives no value."}}, "run_times": {"this_property": ["The learned potential PET-OMat, first guess at the structure, which DFT may not use (36 atoms): 12 s on 4 vCPUs (AMD EPYC).", "The learned potential PET-OMat, screening and relaxations of candidate slabs, 5 runs: from 79 s (at most 128 atoms, 1 face) to 7.5 min (at most 128 atoms, 12 faces) on 16 vCPUs (AMD EPYC), summing to 16 min.", "r²SCAN+rVV10 relaxation in a fixed cell, 2 runs (36 atoms, 4 k-points, cell with vacuum): 2.1 min (6 steps) and 2.1 min (5 steps) on 4 vCPUs (Intel Xeon 6975P-C).", "r²SCAN+rVV10 relaxation in a fixed cell, 4 runs (cell with vacuum): from 31 s (72 atoms, 4 k-points, 4 steps) to 5.0 min (180 atoms, 2 k-points, 7 steps) on 16 vCPUs (AMD EPYC), summing to 8.1 min.", "r²SCAN+rVV10 relaxation in a fixed cell, 2 runs (2 k-points, cell with vacuum): 5 s (72 atoms, 5 steps) and 8 s (108 atoms, 6 steps) on one H100 GPU.", "r²SCAN+rVV10 single point, 9 runs: from 17 s (36 atoms, 2 k-points, cell with vacuum) to 4.2 min (36 atoms, 18 k-points) on 4 vCPUs, summing to 11 min.", "r²SCAN+rVV10 single point, 4 runs (cell with vacuum): from 37 s (72 atoms, 6 k-points) to 2.6 min (180 atoms, 3 k-points) on 16 vCPUs, summing to 5.9 min.", "r²SCAN+rVV10 single point, 6 runs (cell with vacuum): from 4 s (72 atoms, 3 k-points) to 8 s (180 atoms, 3 k-points) on one H100 GPU, summing to 32 s.", "r²SCAN+rVV10 single point with band energies, 3 runs (cell with vacuum): from 1.8 min (72 atoms, 6 k-points, bands at 17 k-points) to 14 min (180 atoms, 3 k-points, bands at 11 k-points) on 16 vCPUs (AMD EPYC), summing to 17 min.", "r²SCAN+rVV10 single point with band energies, 2 runs (36 atoms, bands at 1 k-point): 17 s (5 k-points) and 35 s (7 k-points) on 4 vCPUs.", "HSE06 single point (36 atoms, 5 k-points): 30 s on 32 vCPUs (AMD EPYC).", "HSE06 single point, 2 runs (36 atoms, 2 k-points, cell with vacuum): 40 to 51 s each on 16 vCPUs.", "Together these used 14 vCPU-hours and 45 s of an H100.", "These runs were for 7 cuts of its faces together."]}}